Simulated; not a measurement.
{"formula": "CrV2O7", "space_group": "Pa-3", "property": "band gap", "method": {"name": "HSE06, without phonons or spin–orbit coupling", "program": "dft", "known_error": "In our tests on 44 magnetic insulators of 3d metals, HSE06 missed the measured gap, mostly an edge of absorption, by 0.7 eV on average, and was usually too wide."}, "notes": ["The least direct gap is taken within one spin.", "HSE06's band edges were sought on its k-mesh, at points where the ground state's bands lie at or near their edges, and where its own levels pointed to a narrower gap. So a place that symmetry doesn't fix is usually taken from those bands, and is only rough.", "HSE06 can hold up moments and open a false gap in a compound that is really a metal, as many with one d electron or a mixed valence are.", "Coordinates of k are in the reciprocal axes of the conventional cell.", "The remaining notes are on the crystal's structure and ground state.", "r²SCAN+U can choose the wrong magnetic order, or give one to a crystal that really has none."], "structure": {"cell": {"a": 8.408}, "sites": [["Cr", "4a", 0, 0, 0], ["V", "8c", 0.3786, 0.3786, 0.3786], ["O", "4b", 0.5, 0.5, 0.5], ["O", "24d", 0.0647, 0.6872, 0.396]], "relaxed_in": "r²SCAN+U (U = 1 eV on Cr and 1 eV on V)", "starting_structure": "a calculated one from the Materials Project"}, "values": {"band_gap_eV": 1.94, "gap_type": "indirect", "valence_top_at": "R", "conduction_bottom_at": "near k = (0.33, 0, 0)", "least_direct_gap_eV": 2.01, "least_direct_gap_at": "near k = (0.33, 0, 0)", "sizes_of_the_largest_moments_within_atomic_spheres_μB": {"Cr": 1.65}}, "ground_state": {"method": "r²SCAN+U", "program": "dft", "energy_above_hull_meV_per_atom": 62, "band_gap_eV": 0.47, "magnetic_order": "ferromagnetic"}, "notes_on_the_results": {"notes": ["Both edges belong to the majority spin."]}, "run_times": {"this_property": ["HSE06 single point with band energies (40 atoms, 3×3×3 k-mesh, bands at 4 k-points, spin-polarised): 96 s on 32 vCPUs (AMD EPYC)."]}}